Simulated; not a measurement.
{"material": "BiOI on GeI₂", "family": "stacked monolayers of unlike semiconductors", "design": {"first": "GeI2", "second": "BiOI"}, "what": "The band offsets of one monolayer on another. The barrier for an electron is the second sheet's conduction edge less the first's, and for a hole the first's valence edge less the second's. Where a sheet's two faces are of different elements, the one named last faces the other sheet. A polar sheet's free structure may be given either way up. No sheet's stability was tested. Structures are Cartesian, in Å.", "method": "The programs are VASP 6.6.1 (our patched build r9) and our DFT code, both without spin polarisation. Each free sheet is relaxed in r²SCAN+rVV10 in VASP, within its structure type, after a rough relaxation in PBEsol. Its band edges against the vacuum are from HSE06 in VASP, plus a shift by spin–orbit coupling. Its r²SCAN edges, which are given for comparison, are also VASP's, without the coupling. For GeI₂, the spin–orbit shift is from r²SCAN in VASP. For BiOI, the spin–orbit shift is the difference between HSE06's bands with and without the coupling, in our DFT code. That sheet's bands are then interpolated onto a finer k-mesh, with the help of r²SCAN's bands with the coupling, also from our DFT code. A slightly strained common cell gives the spacing, the binding and the dipole that joining makes, which is added to the offsets. The stack is relaxed in r²SCAN+rVV10 in VASP, with no dipole correction, and then in our DFT code, with a dipole correction, to forces of 0.03 eV/Å. Its binding and dipole are from single points in r²SCAN+rVV10 in our DFT code, with a dipole correction and without spin–orbit coupling. The common cell stands for a twisted or incommensurate stack, on which the spacing and binding depend. The sheets' mixing of states and screening of each other are left out, as are excitons, and an alloy is one ordered cell. The check against measurements used only VASP, with spin–orbit shifts from r²SCAN, so the steps in our DFT code are untested against measurement.", "check_against_measurements": {"summary": "No barrier for electrons was scored against a measurement in this family. Five between dichalcogenides of Mo, W or Pt were missed by 0.07 eV on average (Baranowski 2017, Li 2021, Catanzaro 2023, Zhao 2024, Zhang 2025). The one that was found for another sheet, from MoS₂ into BN, is converted from two measurements for holes that disagree (Xing 2020, Huberich 2026), and the calculation is 1.3 eV under their mean. The barrier for holes failed its check, mostly through doubtful measurements that it missed by up to 2.8 eV, as from WSe₂ into SnS₂ (Zribi 2019). It was 0.4 to 0.5 eV too small into BN from three dichalcogenides (Ulstrup 2019, Sushko 2020, Magorrian 2022), and 0.4 too large from MoSe₂ into PbI₂ (Xiao 2020). From WS₂ into GaS it is 0.97 eV, against 0.58 for stoichiometric GaS and 0.92 for a sulphur-poor film (Lu 2021). The least change below is a guess from those misses. No binding energy was checked.", "properties": {"barrier for electrons": {"bar": "unchecked", "least_change_taken_as_resolved": "0.6 eV"}}, "failed": {"barrier for holes": "an error in a change of 1.12 eV, against a bar of 0.35 and 1.07 for predicting no change, mostly through three doubtful measurements among nine"}}, "caution": "Some of these results are doubtful; see the notes after them.", "first": {"name": "GeI2", "formula": "GeI2", "structure_type": "octahedra, like CdI₂", "edges_against_the_facing_vacuum_eV": {"r2SCAN": {"valence": -6.037, "conduction": -3.591}, "HSE06": {"valence": -6.323, "conduction": -3.517}, "HSE06_with_spin_orbit_shift": {"valence": -6.225, "conduction": -3.56}}, "edges_in_this_cell's_zone": ["0.31 Å⁻¹ from Γ", "Γ"], "gap_eV": 2.665, "least_direct_gap_eV": 3.06, "vacuum_rise_from_far_to_facing_side_eV": -0.0, "before_relaxing": {"symbols": ["I", "Ge", "I"], "cell": [[3.7037, 0.0, 0.0], [-1.85185, 3.207498, 0.0], [0.0, 0.0, 16.922763]], "positions": [[-0.0, 2.138332, 7.0], [0.0, 0.0, 8.461381], [1.85185, 1.069166, 9.922763]]}, "relaxed": {"symbols": ["I", "Ge", "I"], "cell": [[4.22701, 0.0, 0.0], [-2.113505, 3.660698, 0.0], [0.0, 0.0, 17.496438]], "positions": [[-0.0, 2.440465, 7.0], [-0.0, 0.0, 8.748219], [2.113505, 1.220233, 10.496438]]}}, "second": {"name": "BiOI", "formula": "BiOI", "structure_type": "square, like PbFCl", "edges_against_the_facing_vacuum_eV": {"r2SCAN": {"valence": -6.579, "conduction": -4.633}, "HSE06": {"valence": -6.897, "conduction": -4.55}, "HSE06_with_spin_orbit_shift": {"valence": -6.766, "conduction": -4.828}}, "edges_in_this_cell's_zone": ["0.72 Å⁻¹ from Γ", "Γ"], "gap_eV": 1.938, "least_direct_gap_eV": 2.121, "vacuum_rise_from_far_to_facing_side_eV": 0.0, "before_relaxing": {"symbols": ["I", "Bi", "O", "O", "Bi", "I"], "cell": [[3.876, 0.0, 0.0], [0.0, 3.876, 0.0], [0.0, 0.0, 19.9368]], "positions": [[0.0, 1.938, 7.0], [1.938, 0.0, 8.76], [0.0, 0.0, 9.9684], [1.938, 1.938, 9.9684], [0.0, 1.938, 11.1768], [1.938, 0.0, 12.9368]]}, "relaxed": {"symbols": ["I", "Bi", "O", "O", "Bi", "I"], "cell": [[3.985618, 0.0, 0.0], [0.0, 3.985618, 0.0], [0.0, 0.0, 20.15676]], "positions": [[0.0, 1.992809, 7.0], [1.992809, 0.0, 8.855105], [0.0, 0.0, 10.07838], [1.992809, 1.992809, 10.07838], [0.0, 1.992809, 11.301655], [1.992809, 0.0, 13.15676]]}}, "alignment": "type II, with electrons in BiOI and holes in GeI₂, 1.40 eV apart", "barriers_from_first_into_second_eV": {"electron": -1.261, "hole": 0.534}, "stack": {"principal_strains": [[0.0245, -0.0104], [0.0107, -0.0228]], "spacing_A": 3.72, "rigid_binding_meV_per_A2": 10.96, "rise_of_second_sheet_by_the_dipole_eV": 0.007, "before_relaxing": {"symbols": ["I", "Ge", "I", "I", "Ge", "I", "I", "Ge", "I", "I", "Ge", "I", "I", "Ge", "I", "I", "Ge", "I", "I", "Ge", "I", "I", "Ge", "I", "I", "Ge", "I", "I", "Ge", "I", "I", "Ge", "I", "I", "Ge", "I", "I", "Bi", "O", "O", "Bi", "I", "I", "Bi", "O", "O", "Bi", "I", "I", "Bi", "O", "O", "Bi", "I", "I", "Bi", "O", "O", "Bi", "I", "I", "Bi", "O", "O", "Bi", "I", "I", "Bi", "O", "O", "Bi", "I", "I", "Bi", "O", "O", "Bi", "I", "I", "Bi", "O", "O", "Bi", "I", "I", "Bi", "O", "O", "Bi", "I", "I", "Bi", "O", "O", "Bi", "I", "I", "Bi", "O", "O", "Bi", "I", "I", "Bi", "O", "O", "Bi", "I"], "cell": [[12.64239, 0.0, 0.0], [-4.632963, 14.891486, 0.0], [0.0, 0.0, 27.325198]], "positions": [[6.076876, 8.6867, 7.0], [6.00707, 11.168614, 8.748219], [3.934908, 9.927657, 10.496438], [8.288649, 4.963829, 7.0], [8.218843, 7.445743, 8.748219], [6.146681, 6.204785, 10.496438], [10.500422, 1.240957, 7.0], [10.430616, 3.722871, 8.748219], [8.358454, 2.481914, 10.496438], [1.862746, 8.6867, 7.0], [1.79294, 11.168614, 8.748219], [-0.279222, 9.927657, 10.496438], [4.074519, 4.963829, 7.0], [4.004713, 7.445743, 8.748219], [1.932551, 6.204785, 10.496438], [6.286292, 1.240957, 7.0], [6.216487, 3.722871, 8.748219], [4.144324, 2.481914, 10.496438], [3.865102, 12.409572, 7.0], [8.42826, 0.0, 8.748219], [1.723135, 13.650528, 10.496438], [-2.351384, 8.6867, 7.0], [-2.42119, 11.168614, 8.748219], [8.149038, 9.927657, 10.496438], [-0.139611, 4.963829, 7.0], [-0.209417, 7.445743, 8.748219], [10.360811, 6.204785, 10.496438], [2.072162, 1.240957, 7.0], [2.002357, 3.722871, 8.748219], [-0.069805, 2.481914, 10.496438], [-0.349028, 12.409572, 7.0], [4.21413, 0.0, 8.748219], [-2.490995, 13.650528, 10.496438], [8.079232, 12.409572, 7.0], [0.0, 0.0, 8.748219], [5.937265, 13.650528, 10.496438], [-1.250697, 11.959093, 20.325198], [-2.585602, 9.477179, 18.470093], [-3.164722, 11.338614, 17.246818], [-0.671577, 10.097657, 17.246818], [-1.250697, 11.959093, 16.023543], [-2.585602, 9.477179, 14.168438], [2.577352, 13.20005, 20.325198], [1.242448, 10.718136, 18.470093], [0.663327, 12.579571, 17.246818], [3.156473, 11.338614, 17.246818], [2.577352, 13.20005, 16.023543], [1.242448, 10.718136, 14.168438], [6.405402, 14.441007, 20.325198], [5.070497, 11.959093, 18.470093], [4.491377, 13.820529, 17.246818], [6.984522, 12.579571, 17.246818], [6.405402, 14.441007, 16.023543], [5.070497, 11.959093, 14.168438], [-0.092457, 8.236221, 20.325198], [-1.427361, 5.754307, 18.470093], [-2.006481, 7.615743, 17.246818], [0.486664, 6.374786, 17.246818], [-0.092457, 8.236221, 16.023543], [-1.427361, 5.754307, 14.168438], [3.735593, 9.477179, 20.325198], [2.400689, 6.995264, 18.470093], [1.821568, 8.8567, 17.246818], [4.314713, 7.615743, 17.246818], [3.735593, 9.477179, 16.023543], [2.400689, 6.995264, 14.168438], [7.563643, 10.718136, 20.325198], [6.228738, 8.236221, 18.470093], [5.649618, 10.097657, 17.246818], [8.142763, 8.8567, 17.246818], [7.563643, 10.718136, 16.023543], [6.228738, 8.236221, 14.168438], [1.065784, 4.51335, 20.325198], [-0.26912, 2.031436, 18.470093], [-0.848241, 3.892871, 17.246818], [1.644904, 2.651914, 17.246818], [1.065784, 4.51335, 16.023543], [-0.26912, 2.031436, 14.168438], [4.893834, 5.754307, 20.325198], [3.558929, 3.272393, 18.470093], [2.979809, 5.133829, 17.246818], [5.472954, 3.892871, 17.246818], [4.893834, 5.754307, 16.023543], [3.558929, 3.272393, 14.168438], [8.721883, 6.995264, 20.325198], [7.386979, 4.51335, 18.470093], [6.807859, 6.374786, 17.246818], [9.301004, 5.133829, 17.246818], [8.721883, 6.995264, 16.023543], [7.386979, 4.51335, 14.168438], [2.224025, 0.790479, 20.325198], [-3.743843, 13.20005, 18.470093], [0.31, 0.17, 17.246818], [-1.829818, 13.820529, 17.246818], [2.224025, 0.790479, 16.023543], [-3.743843, 13.20005, 14.168438], [6.052074, 2.031436, 20.325198], [0.084207, 14.441007, 18.470093], [4.13805, 1.410957, 17.246818], [6.631195, 0.17, 17.246818], [6.052074, 2.031436, 16.023543], [0.084207, 14.441007, 14.168438], [9.880124, 3.272393, 20.325198], [8.54522, 0.790479, 18.470093], [7.966099, 2.651914, 17.246818], [10.459244, 1.410957, 17.246818], [9.880124, 3.272393, 16.023543], [8.54522, 0.790479, 14.168438]]}, "relaxed": {"symbols": ["I", "Ge", "I", "I", "Ge", "I", "I", "Ge", "I", "I", "Ge", "I", "I", "Ge", "I", "I", "Ge", "I", "I", "Ge", "I", "I", "Ge", "I", "I", "Ge", "I", "I", "Ge", "I", "I", "Ge", "I", "I", "Ge", "I", "I", "Bi", "O", "O", "Bi", "I", "I", "Bi", "O", "O", "Bi", "I", "I", "Bi", "O", "O", "Bi", "I", "I", "Bi", "O", "O", "Bi", "I", "I", "Bi", "O", "O", "Bi", "I", "I", "Bi", "O", "O", "Bi", "I", "I", "Bi", "O", "O", "Bi", "I", "I", "Bi", "O", "O", "Bi", "I", "I", "Bi", "O", "O", "Bi", "I", "I", "Bi", "O", "O", "Bi", "I", "I", "Bi", "O", "O", "Bi", "I", "I", "Bi", "O", "O", "Bi", "I"], "cell": [[12.64239, 0.0, 0.0], [-4.632963, 14.891486, 0.0], [0.0, 0.0, 27.432398]], "positions": [[6.230787, 8.796346, 7.059496], [6.177874, 11.181175, 8.859209], [4.061677, 9.881367, 10.583066], [8.478302, 5.043568, 6.986973], [8.378077, 7.464105, 8.75048], [6.272052, 6.199773, 10.489625], [10.705686, 1.245253, 7.037223], [10.59367, 3.74522, 8.700724], [8.527411, 2.548494, 10.495268], [2.051614, 8.758527, 7.038312], [1.969972, 11.190539, 8.834026], [-0.163201, 9.865016, 10.516575], [4.301317, 5.037518, 6.982352], [4.174126, 7.470849, 8.762815], [2.045853, 6.153652, 10.426506], [6.522138, 1.260234, 7.040664], [6.389073, 3.745831, 8.729834], [4.312925, 2.485807, 10.449407], [4.041024, 12.45319, 7.113927], [8.603956, 0.017265, 8.829119], [1.903764, 13.642978, 10.574826], [-2.187585, 8.751226, 7.02173], [-2.249354, 11.186614, 8.799808], [8.272053, 9.923405, 10.551326], [0.064554, 5.000576, 6.954917], [-0.048776, 7.476205, 8.70648], [10.470816, 6.221865, 10.431977], [2.303833, 1.208175, 7.007075], [2.167699, 3.756836, 8.669866], [0.099087, 2.545655, 10.423078], [-0.149004, 12.404761, 7.075858], [4.3884, 0.02516, 8.76977], [-2.30375, 13.664321, 10.52042], [8.243341, 12.426415, 7.09085], [0.172166, 0.018439, 8.779104], [6.121647, 13.704179, 10.583179], [-1.337072, 11.949201, 20.41283], [-2.670915, 9.467816, 18.547207], [-3.248816, 11.32535, 17.29273], [-0.754625, 10.091045, 17.337946], [-1.334266, 11.948668, 16.085719], [-2.643056, 9.453545, 14.21417], [2.48718, 13.192305, 20.414351], [1.160539, 10.710156, 18.547165], [0.575801, 12.572034, 17.292964], [3.072431, 11.332114, 17.336261], [2.495637, 13.187994, 16.08051], [1.175013, 10.729186, 14.222065], [6.316677, 14.425995, 20.414732], [4.985167, 11.947922, 18.547155], [4.400414, 13.808054, 17.298929], [6.897678, 12.561716, 17.337042], [6.320061, 14.428296, 16.086538], [4.981844, 11.942981, 14.216292], [-0.177502, 8.229021, 20.413846], [-1.5135, 5.743953, 18.55236], [-2.089738, 7.604277, 17.297159], [0.404071, 6.366709, 17.34931], [-0.177646, 8.226436, 16.094369], [-1.485425, 5.726555, 14.248677], [3.653606, 9.468597, 20.415461], [2.318945, 6.988626, 18.552614], [1.741581, 8.851076, 17.301881], [4.235806, 7.604194, 17.340355], [3.652128, 9.468045, 16.085118], [2.327928, 7.0116, 14.248245], [7.482018, 10.703287, 20.41475], [6.144416, 8.227819, 18.548104], [5.569199, 10.086116, 17.297567], [8.060609, 8.840789, 17.334746], [7.476701, 10.708473, 16.082931], [6.156586, 8.229018, 14.203221], [0.98084, 4.502633, 20.414547], [-0.357022, 2.016886, 18.552417], [-0.937253, 3.878916, 17.306033], [1.558349, 2.638343, 17.348523], [0.98039, 4.502687, 16.101637], [-0.372411, 1.999947, 14.256698], [4.813044, 5.743492, 20.41581], [3.475022, 3.261122, 18.551412], [2.899682, 5.126415, 17.303742], [5.388511, 3.882483, 17.337004], [4.808621, 5.744725, 16.090391], [3.445528, 3.283834, 14.234585], [8.638462, 6.983091, 20.415108], [7.301137, 4.502249, 18.548707], [6.726859, 6.36384, 17.293669], [9.213979, 5.123102, 17.339689], [8.633505, 6.985125, 16.088482], [7.306091, 4.496435, 14.202065], [2.137834, 0.777011, 20.4133], [-3.830687, 13.18648, 18.547323], [0.220326, 0.1542, 17.301283], [-1.917506, 13.808238, 17.33638], [2.140651, 0.778696, 16.092817], [-3.85218, 13.171721, 14.221836], [5.963426, 2.021377, 20.414506], [0.00091, 14.428576, 18.546084], [4.050396, 1.401794, 17.294593], [6.541181, 0.164135, 17.333394], [5.968605, 2.019063, 16.085832], [-0.02557, 14.44727, 14.204663], [9.789717, 3.260137, 20.414886], [8.45862, 0.776173, 18.547919], [7.874861, 2.63945, 17.294907], [10.366896, 1.398247, 17.342829], [9.792388, 3.259248, 16.092754], [8.450017, 0.764865, 14.21024]]}}, "notes_on_the_results": {"warnings": ["One barrier is too near zero for this method to settle the type of alignment."]}, "run_times": ["HSE06 bands of a free sheet in our DFT code, on 12×12 k-points (6 atoms): 47 s on 16 vCPUs (AMD EPYC).", "HSE06 bands of a free sheet with spin–orbit coupling in our DFT code, on 12×12 k-points (6 atoms): 1,069 s on 16 vCPUs (AMD EPYC).", "r²SCAN bands of a free sheet with spin–orbit coupling in our DFT code, on 24×24 k-points (6 atoms): 34 s on 16 vCPUs (AMD EPYC).", "relaxation in r²SCAN+rVV10, in our DFT code (108 atoms): 278 s on 16 vCPUs (AMD EPYC).", "single point in r²SCAN+rVV10, in our DFT code, 3 runs (36 to 108 atoms): 27 to 113 s each on 16 vCPUs (AMD EPYC, Intel Xeon)."]}